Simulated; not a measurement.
{"formula": "Pb2SiS4", "space_group": "P2_1/c", "property": "orbital make-up of the electronic states", "method": {"name": "r²SCAN, with Löwdin's projections of the states", "program": "our DFT code", "known_error": "In our tests on 61 crystals, our DFT code and VASP agreed within 0.05 eV on a centre and 1 point on a share nine times in ten, but another choice of orbitals often changes a share by 10 to 60% of itself, and typically moves a centre by 0.1 eV, or by 0.3 for an early metal's d and 0.7 for a metal's p."}, "notes": ["Our DFT code projects the states on free atoms' orbitals, made orthogonal by Löwdin's method, and our own script averages over energy, so counts and shares are approximate.", "A shell's centre is the mean energy of the middle 80% of its filled states, over all its element's atoms, and its marks are the means around their 10% and 90% points. Its count includes its share of the bonds, so a formally empty shell has one too.", "Energies are from the valence-band top, and states are counted down to −17 eV. A shell may have gaps between its marks, so its centre is a mean and needn't be a level. Weight in a distant band can pull a mark far out, and the centre too.", "The shares of the highest filled and the lowest empty state are means over any states that are degenerate with them. Those within 0.3 eV can differ, since a flatter band nearby can outweigh that state.", "The rest of the states lies in shells that aren't named, such as most elements' outer s, or in no orbital, as between the atoms.", "These states are calculated without spin–orbit coupling, which would split Pb 6p.", "The remaining notes are on the crystal's structure and ground state.", "The gap in r²SCAN is typically 20 to 30% too narrow, by our tests.", "With spin–orbit coupling a gap in r²SCAN is usually too narrow, so it needn't be nearer the real one than the gap without."], "caution": "The crystal's structure or ground state is in some doubt; see the notes after the results.", "values": {"filled_shells": {"Pb 6s": {"electrons_per_atom": 1.9, "centre_eV": -6.68, "lower_mark_eV": -8.5, "upper_mark_eV": -1.4}, "Pb 6p": {"electrons_per_atom": 1.4, "centre_eV": null, "lower_mark_eV": null, "upper_mark_eV": -1.0}, "Si 3p": {"electrons_per_atom": 2.2, "centre_eV": null, "lower_mark_eV": null, "upper_mark_eV": -2.8}, "S 3p": {"electrons_per_atom": 4.7, "centre_eV": -2.02, "lower_mark_eV": -5.3, "upper_mark_eV": -0.4}}, "shares_within_0.3_eV_of_the_valence_band_top_percent": {"S 3p": 87, "Pb 6s": 8, "Pb 6p": 2, "the rest": 2}, "shares_within_0.3_eV_of_the_conduction_band_bottom_percent": {"Pb 6p": 66, "S 3p": 11, "Si 3p": 5, "Pb 6s": 1, "the rest": 18}, "shares_of_the_highest_filled_state_percent": {"S 3p": 88, "Pb 6s": 9, "Pb 6p": 1, "Si 3p": 1, "the rest": 2}, "shares_of_the_lowest_empty_state_percent": {"Pb 6p": 62, "S 3p": 9, "Si 3p": 7, "the rest": 22}}, "structure": {"cell": {"a": 6.637, "b": 6.823, "c": 16.862, "beta": 108.56}, "sites": [["Pb", "4e", 0.2436, 0.2949, 0.0215], ["Pb", "4e", 0.2641, 0.1739, 0.7897], ["Si", "4e", 0.2103, 0.7419, 0.3977], ["S", "4e", -0.0056, 0.489, 0.1396], ["S", "4e", -0.0153, 0.5099, 0.6243], ["S", "4e", 0.3807, 0.7221, 0.0273], ["S", "4e", 0.42, 0.7161, 0.3251]], "relaxed_in": "r²SCAN", "starting_structure": "a measured one from the Crystallography Open Database"}, "ground_state": {"method": "r²SCAN", "program": "our DFT code", "energy_above_hull_meV_per_atom": 5, "magnetic_order": "none"}, "notes_on_the_results": {"notes": ["Part of Pb 6p lies far down, among the s bands, which pull its lower mark down to −12.0 eV, and can pull its centre too, which comes out at −3.35 eV, so neither is given as a value.", "Part of Si 3p lies far down, among the s bands, which pull its lower mark down to −12.4 eV, and can pull its centre too, which comes out at −6.79 eV, so neither is given as a value.", "The remaining notes are on the crystal's structure and ground state.", "Its volume ends 6% larger than in the measured structure from which it began, which is beyond the usual error.", "The crystal lies 5 meV per atom above another structure of this formula, one built by analogy with a form of Pb₂SiSe₄, in space group P2_1/c too but with its atoms arranged differently."]}, "run_times": {"this_property": ["Our DFT code, r²SCAN single point with density of states (28 atoms, 48 k-points, 288-point k-mesh for the density of states): 74 s on 16 vCPUs (AMD EPYC)."]}}